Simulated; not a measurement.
{"formula": "BiFeOTe2", "space_group": "P1", "property": "band gap", "method": {"name": "HSE06, without phonons or spin–orbit coupling", "program": "dft", "known_error": "In our tests HSE06 left no gap in two magnets that are measured to have one of about 1 eV or more."}, "notes": ["The calculation keeps the crystal's symmetry, so it could miss a gap that needs orbitals or charges to order, or atoms to pair.", "The remaining notes are on the crystal's structure and ground state.", "r²SCAN can give a metal moments that are too large, or that the real one lacks, and can choose the wrong order."], "structure": {"cell": {"a": 4.001, "b": 6.114, "c": 9.897, "alpha": 90.23, "beta": 90.04, "gamma": 106.41}, "sites": [["Bi", "1a", 0, 0, 0], ["Bi", "1a", 0.3997, 0.0055, 0.3227], ["Fe", "1a", 0.2135, 0.5037, 0.1602], ["Fe", "1a", 0.7047, 0.5032, 0.663], ["O", "1a", 0.0559, 0.1792, 0.1994], ["O", "1a", 0.3499, 0.8292, 0.122], ["Te", "1a", 0.1016, 0.2195, 0.608], ["Te", "1a", 0.3033, 0.7884, 0.7162], ["Te", "1a", 0.6359, 0.3912, 0.9458], ["Te", "1a", 0.7625, 0.6172, 0.3767]], "relaxed_in": "r²SCAN", "starting_structure": "a calculated one, made by putting other elements into a structure from the Materials Project or the Crystallography Open Database and relaxing it with the learned potential PET-OMat"}, "values": {"band_gap_eV": 0.0}, "ground_state": {"method": "r²SCAN", "program": "dft", "energy_above_hull_meV_per_atom": 271, "band_gap_eV": 0.0, "band_gap_with_spin_orbit_eV": 0.0, "magnetic_order": "antiferromagnetic"}, "notes_on_the_results": {"notes": ["The bands touch, cross or nearly do, so any gap is under 0.05 eV.", "The band edges aren't followed once the gap has closed, so how far the bands overlap or have crossed is unknown.", "The remaining notes are on the crystal's structure and ground state.", "The crystal's relaxation began in space group C2/m with 10 atoms in the primitive cell, and didn't keep that symmetry."]}, "run_times": {"this_property": ["HSE06 single point with band energies (20 atoms, 40 k-points, bands at 10 k-points, spin-polarised): 84 min on 32 vCPUs (AMD EPYC).", "PBEsol+U single point, 2 runs (20 atoms, 8 k-points, spin-polarised): 32 s each on 4 vCPUs (AMD EPYC).", "PBEsol+U search for the lowest filling of the orbitals (20 atoms, 8 k-points, spin-polarised, light settings): 4.9 min on 4 vCPUs (AMD EPYC).", "HSE06 single point with band energies, with its SCF unconverged, 2 runs (20 atoms, 40 k-points, bands at 10 k-points, spin-polarised): 4.3 to 8.1 min each on 32 vCPUs (AMD EPYC).", "Together these used 52 vCPU-hours."]}}